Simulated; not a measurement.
{"formula": "MnGe2O6", "space_group": "P4_2/mnm", "property": "orbital make-up of the electronic states", "method": {"name": "r²SCAN+U (U = 1.7 eV on Mn), with Löwdin's projections of the states", "program": "our DFT code", "known_error": "In our tests on eleven compounds of Cr to Ni, VASP's U, which acts on other orbitals than our DFT code's, gave the d states 1 to 9 points more of the valence edge, in one made the lowest empty state another band's, and moved the d states' centre up by up to 0.4 eV and the anion's p down by up to 0.6 in the five where those were compared, while another choice of orbitals often changes a share by 10 to 60% of itself."}, "notes": ["Our DFT code projects the states on free atoms' orbitals, made orthogonal by Löwdin's method, and our own script averages over energy, so counts and shares are approximate.", "A shell's centre is the mean energy of the middle 80% of its filled states, over all its element's atoms, and its marks are the means around their 10% and 90% points. Its count includes its share of the bonds, so a formally empty shell has one too.", "What a shell has below the lowest energy that is counted, as in the 2s bands of N, O and F, is left out, so its count can be short.", "Energies are from the valence-band top, and states are counted down to −12 eV, or −17 for Ge 4s. A shell may have gaps between its marks, so its centre is a mean and needn't be a level. Weight in a distant band can pull a mark far out, and the centre too.", "The U lowers the filled states of the shell that it acts on and raises the empty ones, so these figures depend on its size.", "The shares of the highest filled and the lowest empty state are means over any states that are degenerate with them. Those within 0.3 eV can differ, since a flatter band nearby can outweigh that state.", "The rest of the states lies in shells that aren't named, such as most elements' outer s, or in no orbital, as between the atoms. Most metals' empty p shells aren't projected on, so their neighbours' counts and shares take in part of that weight.", "The remaining notes are on the crystal's structure and ground state.", "In our tests on oxides, the gap in r²SCAN with a U missed measured ones by 0.5 eV on average, and was about as often too wide as too narrow.", "r²SCAN+U can choose the wrong magnetic order, or give one to a crystal that really has none."], "values": {"filled_shells": {"Mn 3d": {"electrons_per_atom": 4.7, "centre_eV": -4.49, "lower_mark_eV": -6.6, "upper_mark_eV": -2.0}, "Ge 4s": {"electrons_per_atom": 0.6, "centre_eV": -8.44, "lower_mark_eV": -9.7, "upper_mark_eV": -5.3}, "Ge 4p": {"electrons_per_atom": 0.9, "centre_eV": -5.41, "lower_mark_eV": -7.4, "upper_mark_eV": -3.1}, "O 2p": {"electrons_per_atom": 5.0, "centre_eV": -3.44, "lower_mark_eV": -7.2, "upper_mark_eV": -1.1}}, "shares_within_0.3_eV_of_the_valence_band_top_percent": {"O 2p": 98, "Mn 3d": 1, "the rest": 1}, "shares_within_0.3_eV_of_the_conduction_band_bottom_percent": {"Mn 3d": 57, "O 2p": 28, "Ge 4p": 2, "Ge 4s": 2, "the rest": 11}, "shares_of_the_highest_filled_state_percent": {"O 2p": 99}, "shares_of_the_lowest_empty_state_percent": {"Mn 3d": 57, "O 2p": 24, "Ge 4s": 4, "Ge 4p": 1, "the rest": 13}, "other_spins_edge_below_the_valence_band_top_eV": 0.11, "other_spins_edge_above_the_conduction_band_bottom_eV": 0.64, "top_and_bottom_have_opposite_spins": true}, "structure": {"cell": {"a": 4.403, "c": 8.645}, "sites": [["Mn", "2a", 0, 0, 0], ["Ge", "4e", 0, 0, 0.3334], ["O", "4f", 0.3065, 0.3065, 0], ["O", "8j", 0.3059, 0.3059, 0.3322]], "relaxed_in": "r²SCAN+U (U = 1.7 eV on Mn)", "starting_structure": "a calculated one from the Alexandria database"}, "ground_state": {"method": "r²SCAN+U", "program": "our DFT code", "energy_above_hull_meV_per_atom": 0, "magnetic_order": "ferromagnetic"}, "notes_on_the_results": {"notes": ["The remaining notes are on the crystal's structure and ground state.", "The gap depends on the magnetic order: on the k-points of the final runs in r²SCAN+U, an order with opposed spins at +0.8 meV per Mn has a gap about 0.4 eV wider than the given order's."]}, "run_times": {"this_property": ["Our DFT code, r²SCAN+U single point with density of states (18 atoms, 108 k-points, 1,183-point k-mesh for the density of states, spin-polarised): 23 s on 16 vCPUs (AMD EPYC)."]}}